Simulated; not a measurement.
{"formula": "Mo2MnFe5B2", "space_group": "P4/mbm", "property": "electric field gradients and quadrupole couplings", "method": {"name": "r²SCAN", "program": "dft", "known_error": "In our tests on 74 crystals, none a known magnet or with a U, 83 quadrupole couplings lay typically 10% from the measured ones, but small ones can be far off, and in four salts with nearly degenerate d orbitals Fe's Mössbauer splittings were mostly 1.6 to 3 times too large."}, "notes": ["The gradients are for atoms at rest. Vzz is the tensor's principal value of largest size. A coupling is the size of eQVzz/h, for the isotope's tabulated quadrupole moment Q (Stone, IAEA, INDC(NDS)-0833, 2021). A site's number counts its element's sites in the structure's order.", "The remaining notes are on the crystal's structure and ground state.", "r²SCAN puts the magnetic metals Cr, Fe and Co too low in energy beside many of their compounds, so one that has been made can seem unstable, most of all where that element is among its competing phases.", "r²SCAN can give a metal moments that are too large, or that the real one lacks, and can choose the wrong order."], "caution": "Some of these results are doubtful; see the notes after them.", "values": {"sites": {"Mo": {"Vzz_1e21_V_per_m2": 6.48, "asymmetry": 0.4, "isotope": "95Mo", "quadrupole_coupling_size_MHz": 3.45, "highest_NQR_line_MHz": 1.0}, "Mn": {"Vzz_1e21_V_per_m2": -1.95, "asymmetry": 0.66, "isotope": "55Mn", "quadrupole_coupling_size_MHz": 15.6, "highest_NQR_line_MHz": 4.35}, "Fe1": {"Vzz_1e21_V_per_m2": -1.89, "asymmetry": 0.7}, "Fe2": {"Vzz_1e21_V_per_m2": 3.03, "asymmetry": 0.87}, "B": {"Vzz_1e21_V_per_m2": -0.33, "asymmetry": 0.51, "isotope": "11B", "quadrupole_coupling_size_MHz": 0.324, "highest_NQR_line_MHz": 0.169}}}, "structure": {"cell": {"a": 8.487, "c": 3.005}, "sites": [["Mo", "4g", 0.177, 0.677, 0], ["Mn", "2a", 0, 0, 0], ["Fe", "2c", 0, 0.5, 0.5], ["Fe", "8j", 0.067, 0.2158, 0.5], ["B", "4g", 0.3789, 0.8789, 0]], "relaxed_in": "r²SCAN", "starting_structure": "a calculated one from the Alexandria database"}, "ground_state": {"method": "r²SCAN", "program": "dft", "energy_above_hull_meV_per_atom": 224, "magnetic_order": "antiferromagnetic", "kind_of_order_is_decided_in_this_method": false}, "notes_on_the_results": {"notes": ["By Löwdin's projections, B's p orbital along the axis of Vzz holds 0.97 electrons, and the two across it 0.97 each on average. These counts move charge from anions to cations, so they compare only between sites with like neighbours, and to about 0.03 electron. In our tests an imbalance of under 0.2 electron followed the gradient poorly.", "At Mo, Mn, Fe1 and Fe2, a coarser mesh of k-points may change the gradient by up to a quarter, or by 0.04 × 10²¹ V/m² where it is small.", "The gradients are those of the magnetic state, whose order, uneven filling of the orbitals or slight distortion can give a site a gradient or an asymmetry that the structure's symmetry forbids. Where it makes a site's atoms differ, the largest is given. Vzz runs from ±0.28 to 0.33 at B, from +5.19 to +6.48 at Mo and from −2.04 to +3.03 at Fe2. An NQR line leaves out the hyperfine field of that order, which would split it.", "Where the asymmetry is near 1, Vzz's sign and axis say little.", "The remaining notes are on the crystal's structure and ground state.", "The magnetic order is undecided, since the lowest states are too close to rank with confidence.", "A non-collinear magnetic order, of which none was calculated, is likely to be lower.", "In its magnetic order, a distortion shifts atoms by up to 0.03 Å, which is averaged out in the structure that is given."]}, "run_times": {"this_property": ["r²SCAN single point with electric field gradients, 2 runs (40 atoms, spin-polarised): 9.3 min (132 k-points) and 16 min (216 k-points) on 16 vCPUs (Intel Xeon).", "r²SCAN single point (40 atoms, 256 k-points, spin-polarised): 19 min on 16 vCPUs (Intel Xeon).", "Together these used 12 vCPU-hours."]}}